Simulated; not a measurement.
{"formula": "Na6NiI8", "space_group": "Fm-3m", "property": "electric field gradients and quadrupole couplings", "method": {"name": "r²SCAN+U+rVV10 (U = 2.4 eV on Ni)", "program": "our DFT code", "known_error": "In our tests on 74 crystals, none a known magnet or with a U, 83 quadrupole couplings lay typically 10% from the measured ones, but small ones can be far off, and in four salts with nearly degenerate d orbitals Fe's Mössbauer splittings were mostly 1.6 to 3 times too large."}, "notes": ["The gradients are for atoms at rest. Vzz is the tensor's principal value of largest size. A coupling is the size of eQVzz/h, for the isotope's tabulated quadrupole moment Q (Stone, IAEA, INDC(NDS)-0833, 2021). A site's number counts its element's sites in the structure's order.", "Spin–orbit coupling is left out, which can move the gradients at and beside I. In our tests it moved some heavy elements' by next to nothing, and Bi's in Bi₂Se₃ by over half.", "The gradient at Ni is less sure than the known error says. In our repeats of gradients over 0.3 × 10²¹ V/m² that passed our other checks, our DFT code's and VASP's sizes differed by over a quarter at 17 of 48 sites of Ni and 12 of 44 of Ir, against 4% of all others.", "The gradients are those of the magnetic state, whose order, uneven filling of the orbitals or slight distortion can give a site a gradient or an asymmetry that the structure's symmetry forbids. Where it makes a site's atoms differ, the largest is given. An NQR line leaves out the hyperfine field of that order, which would split it.", "The remaining notes are on the crystal's structure and ground state.", "In our tests on five chlorides and bromides, the gap in r²SCAN with a U was up to 1.5 eV too narrow.", "With spin–orbit coupling a gap in r²SCAN+U+rVV10 is usually too narrow, so it needn't be nearer the real one than the gap without.", "r²SCAN+U+rVV10 can choose the wrong magnetic order, or give one to a crystal that really has none."], "caution": "The crystal's structure or ground state is in some doubt; see the notes after the results.", "values": {"sites": {"Na": {"Vzz_1e21_V_per_m2": 0.196, "asymmetry": 0.66, "isotope": "23Na", "quadrupole_coupling_size_MHz": 0.493, "highest_NQR_line_MHz": 0.264}, "Ni": {"Vzz_1e21_V_per_m2": -0.027, "asymmetry": 0.0, "isotope": "61Ni", "quadrupole_coupling_size_MHz": 0.104, "highest_NQR_line_MHz": 0.052}, "I1": {"Vzz_1e21_V_per_m2": 0.0}, "I2": {"Vzz_1e21_V_per_m2": 19.6, "asymmetry": 0.0, "Vzz_axis": "along ⟨100⟩ (towards a neighbouring Ni)", "isotope": "127I", "quadrupole_coupling_size_MHz": 326, "highest_NQR_line_MHz": 97.7}}}, "structure": {"cell": {"a": 12.629}, "sites": [["Na", "24d", 0, 0.25, 0.25], ["Ni", "4a", 0, 0, 0], ["I", "8c", 0.25, 0.25, 0.25], ["I", "24e", 0.225, 0, 0]], "relaxed_in": "r²SCAN+U+rVV10 (U = 2.4 eV on Ni)", "starting_structure": "a calculated one, made by putting other elements into a structure from the Materials Project or the Crystallography Open Database and relaxing it with the learned potential PET-OMat"}, "ground_state": {"method": "r²SCAN+U+rVV10", "program": "our DFT code", "energy_above_hull_meV_per_atom": 31, "magnetic_order": "antiferromagnetic"}, "notes_on_the_results": {"notes": ["By Löwdin's projections, I2's p orbital along the axis of Vzz holds 1.80 electrons, and the two across it 1.91 each on average. These counts move charge from anions to cations, so they compare only between sites with like neighbours, and to about 0.03 electron. In our tests an imbalance of under 0.2 electron followed the gradient poorly.", "The remaining notes are on the crystal's structure and ground state.", "The ground state's band edges weren't searched for again with spin–orbit coupling, so its gap with that may be too wide."]}, "run_times": {"this_property": ["Our DFT code, r²SCAN+U+rVV10 single point with electric field gradients (30 atoms, 54 k-points, spin-polarised): 3.8 min on 16 vCPUs (Intel Xeon).", "Our DFT code, r²SCAN+U+rVV10 single point (30 atoms, 54 k-points, spin-polarised): 96 s on 16 vCPUs (Intel Xeon).", "Together these used 87 vCPU-minutes."]}}